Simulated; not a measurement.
{"formula": "C4H6N4O2", "space_group": "Cmcm", "property": "refractive index and optical absorption", "method": {"name": "r²SCAN+rVV10 by independent particles, moved to HSE06's gap, without excitons, local fields, phonons or spin–orbit coupling", "program": "dft", "known_error": "In our tests on three crystals of molecules or rare-gas atoms the refractive index was 6 to 9% too high, partly because their relaxed cells are denser than the measured ones."}, "notes": ["Local fields, which are strong in a molecule or a molecular ion, would lower the index most along its bonds, and can halve the birefringence, though they hardly changed a carbonate's.", "The onsets rest on HSE06's gap, which is too narrow in such crystals, and leave out excitons, which lower a real edge and so take back much of that error, or reverse it. In our two tests, that gap lay 0.3 and 0.4 eV above the measured edge of absorption.", "The remaining notes are on the crystal's structure and ground state.", "In a crystal of molecules, the gap in r²SCAN+rVV10 was typically 35 to 45% narrower than by G₀W₀ in our tests."], "values": {"refractive_index_at_long_wavelengths": 1.65, "electronic_permittivity": 2.72, "refractive_index_at_589_nm": 1.67, "refractive_index_at_589_nm_by_polarisation": {"along a": 1.71, "along b": 1.55, "along c": 1.74}, "birefringence_at_long_wavelengths": 0.183, "birefringence_at_589_nm": 0.192, "abbe_number": 55, "onset_of_direct_absorption_at_1_per_μm_eV": 6.6, "onset_above_band_gap_eV": 0.18, "onset_of_direct_absorption_at_10_per_μm_eV": 6.87, "direct_absorption_at_589_nm_per_μm": 0, "efficiency_of_an_ideal_solar_cell_0.5_μm_thick_by_direct_absorption_percent": 0.0}, "structure": {"cell": {"a": 7.403, "b": 6.997, "c": 10.548}, "sites": [["C", "8f", 0, 0.2019, 0.0679], ["C", "8g", 0.1057, 0.0508, 0.25], ["H", "8g", 0.1655, 0.9088, 0.25], ["H", "16h", 0.2231, 0.3377, 0.5974], ["O", "8f", 0, 0.2801, 0.5381], ["N", "16h", 0.1493, 0.1519, 0.1345]], "relaxed_in": "r²SCAN+rVV10", "starting_structure": "a measured one from the Crystallography Open Database"}, "ground_state": {"method": "r²SCAN+rVV10", "program": "dft", "energy_above_hull_meV_per_atom": 77, "magnetic_order": "none"}, "notes_on_the_results": {"notes": ["Every transition is moved up by 1.13 eV, which makes the least direct gap 6.55 eV, as in HSE06. The band gap in HSE06 is 6.43 eV, and without phonons nothing is absorbed between the two.", "The transition across r²SCAN+rVV10's least direct gap, at Γ, is forbidden or nearly so: its Kane energy 2|p|²/m is under 0.01 eV. The first transition at that point whose mean Kane energy is 1 eV or more lies 0.05 eV higher.", "Some polarisation reaches 1 per μm at 6.58 eV, and at 7.02 eV all of them do, a spread of 0.44 eV. By axis, it is first reached at 6.58 eV along a, 7.02 eV along b and 6.83 eV along c.", "Up to 14 eV, the mean ε₂, smoothed by 0.1 eV, has peaks of 1.9 at 7.5 eV, 4.6 at 8.1 eV, 1.8 at 10.8 eV and 2.7 at 13.5 eV.", "The remaining notes are on the crystal's structure and ground state.", "Its volume ends 7% smaller and its cell's b ends 7% shorter than in the measured structure from which it began. The calculation leaves out thermal and zero-point expansion."]}, "run_times": {"this_property": ["HSE06 single point with band energies (32 atoms, 18 k-points, bands at 4 k-points): 14 s on 16 vCPUs (AMD EPYC).", "r²SCAN+rVV10 single point with independent-particle optics (32 atoms, 64 k-points, 126 bands, k·p interpolation between the k-points): 50 s on 4 vCPUs (AMD EPYC).", "r²SCAN+rVV10 single point with independent-particle optics (32 atoms, 64 k-points, 1 k-point for the optics, 50 empty bands): 11 s on 16 vCPUs (AMD EPYC).", "Together these used 10 vCPU-minutes."]}}